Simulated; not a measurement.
{"formula": "Cs2NaLi3Sb2", "space_group": "Pm", "property": "relaxed structure and formation energy", "method": {"name": "r²SCAN+rVV10", "program": "dft"}, "notes": ["A learned potential took the relaxation's first steps, and DFT finished it. No distortion of lower symmetry was looked for, except any that an order of spins or orbitals brings, so the crystal may be unstable against one.", "The values with spin–orbit coupling rest on a further run, with no atom moved. All the others leave it out.", "The hull is built from a list of measured and predicted phases of these elements, in the same method. Most of those were relaxed by a learned potential and then loosely by DFT, which in a few left the potential's cell as it was.", "A label such as Cs1 counts that element's sites, in the structure's order.", "The formation energy is relative to bcc Cs, bcc Na, bcc Li and rhombohedral Sb.", "Our list of phases has no other structure of this formula, so none was compared.", "Without spin–orbit coupling, a narrow gap in r²SCAN+rVV10 of a compound of Sb, Te, Hg or Tl can be too wide as well as too narrow."], "structure": {"cell": {"a": 7.012, "b": 4.934, "c": 7.615, "beta": 91.82}, "sites": [["Cs", "1a", 0, 0, 0], ["Cs", "1b", 0.2099, 0.5, 0.471], ["Na", "1a", 0.4839, 0, 0.7836], ["Li", "1a", 0.5389, 0, 0.1821], ["Li", "1b", 0.6938, 0.5, 0.3153], ["Li", "1b", 0.7073, 0.5, 0.6893], ["Sb", "1a", 0.77, 0, 0.493], ["Sb", "1b", 0.4734, 0.5, 0.0065]], "relaxed_in": "r²SCAN+rVV10", "before_relaxation": {"source": "a calculated one from the Open Quantum Materials Database", "space_group": "Pm", "cell": {"a": 7.16, "b": 4.949, "c": 7.522, "beta": 90.91}, "sites": [["Cs", "1a", 0, 0, 0], ["Cs", "1b", 0.2046, 0.5, 0.4801], ["Na", "1a", 0.4897, 0, 0.7872], ["Li", "1a", 0.5352, 0, 0.1884], ["Li", "1b", 0.6916, 0.5, 0.3149], ["Li", "1b", 0.701, 0.5, 0.6908], ["Sb", "1a", 0.7741, 0, 0.4918], ["Sb", "1b", 0.4641, 0.5, 0.0119]]}}, "values": {"formation_energy_eV_per_atom": -0.647, "energy_above_hull_meV_per_atom": 22, "cohesive_energy_eV_per_atom": 2.29, "band_gap_eV": 1.11, "gap_is_direct": true, "least_direct_gap_eV": 1.11, "density_g_per_cm3": 3.49, "volume_Å3_per_atom": 32.92, "magnetic_order": "none", "formation_energy_with_spin_orbit_eV_per_atom": -0.648, "band_gap_with_spin_orbit_eV": 1.05, "least_direct_gap_with_spin_orbit_eV": 1.05, "dimensions_of_bonding": 3, "is_polar": true, "nearest_neighbours_Å": {"Li–Sb": 2.77, "Li–Li": 2.85, "Na–Sb": 3.0, "Cs–Li": 3.56}, "neighbours": {"Cs1": "6 Li at 3.56 to 4.10 Å, 2 Na at 3.82 and 3.93 Å, 6 Sb (1 at 4.13, 3 at 4.14 and 2 at 4.44 Å) and 2 Cs at 4.56 Å", "Cs2": "6 Li at 3.63 to 4.07 Å, 2 Na at 3.89 Å, 4 Sb (2 at 3.96, 1 at 4.04 and 1 at 4.42 Å) and 2 Cs at 4.56 Å [2 more Sb at 4.64 Å]", "Na": "3 Sb (2 at 3.00 and 1 at 3.03 Å), 3 Li (2 at 3.02 and 1 at 3.05 Å) and 4 Cs (1 at 3.82, 2 at 3.89 and 1 at 3.93 Å)", "Li1": "3 Sb (1 at 2.83 and 2 at 2.84 Å), 2 Li at 2.87 Å, 1 Na at 3.05 Å and 4 Cs (1 at 3.56, 1 at 3.98 and 2 at 4.07 Å)", "Li2": "3 Sb (1 at 2.77 and 2 at 2.86 Å), 3 Li (1 at 2.85 and 2 at 2.87 Å) and 4 Cs (1 at 3.63, 1 at 3.77 and 2 at 4.10 Å)", "Li3": "1 Li at 2.85 Å, 3 Sb (2 at 2.92 and 1 at 2.96 Å), 2 Na at 3.02 Å and 4 Cs (1 at 3.82, 1 at 3.94 and 2 at 3.95 Å)", "Sb1": "5 Li (1 at 2.83, 2 at 2.86 and 2 at 2.92 Å), 1 Na at 3.03 Å and 4 Cs (2 at 3.96, 1 at 4.13 and 1 at 4.14 Å) [2 more Cs at 4.64 Å]", "Sb2": "4 Li (1 at 2.77, 2 at 2.84 and 1 at 2.96 Å), 2 Na at 3.00 Å and 6 Cs at 4.04 to 4.44 Å"}, "lowest_mixture_of_other_formulas": [{"formula": "CsLi2Sb", "space_group": "Pmmn", "share_of_atoms": 0.75, "formation_energy_eV_per_atom": -0.703, "structure_is_from": "OQMD"}, {"formula": "Na3Sb", "space_group": "P6_3/mmc", "share_of_atoms": 0.125, "formation_energy_eV_per_atom": -0.56, "structure_is_from": "the Materials Project"}, {"formula": "Cs2NaSb", "space_group": "P6_3/mmc", "share_of_atoms": 0.125, "formation_energy_eV_per_atom": -0.574, "structure_is_from": "OQMD"}], "energy_above_that_mixture_meV_per_atom": 22}, "notes_on_the_results": {"notes": ["No moments survive from a start with parallel spins.", "The band gap is direct, at Γ."], "on_the_method": {"known_error": "On compounds with a large volume per atom in our tests, it missed measured formation enthalpies by 0.06 eV per atom and volumes by 1.7% on average. Its competing phases and elements may have used any of our builds. Put on one zero, their energies agreed within 0.13 meV per atom in nine of ten, but about one magnetic run in fifty ended in another state."}}, "run_times": {"relaxation_and_ground_state": ["The learned potential PET-MAD, first guess at the structure, which DFT may not use (8 atoms): 8 s on 4 vCPUs (AMD EPYC).", "r²SCAN+rVV10 single point, 3 runs (8 atoms): from 17 s (24 k-points) to 34 s (144 k-points) on 4 vCPUs (Intel Xeon), summing to 82 s.", "r²SCAN+rVV10 relaxation (8 atoms, 48 k-points, 5 steps): 13 s on 16 vCPUs (Intel Xeon).", "r²SCAN+rVV10 single point with band energies (8 atoms, 48 k-points, bands at 64 k-points): 10 s on 16 vCPUs (Intel Xeon).", "r²SCAN+rVV10 single point with band energies (8 atoms, 48 k-points, bands at 5 k-points): 13 s on 4 vCPUs (Intel Xeon).", "r²SCAN+rVV10+SOC single point with band energies (8 atoms, 24 k-points, bands at 11 k-points): 10 s on 16 vCPUs (Intel Xeon).", "Together these used 16 vCPU-minutes."]}}